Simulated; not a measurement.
{"formula": "PbS", "space_group": "Fm-3m", "property": "refractive index and optical absorption", "method": {"name": "r²SCAN with spin–orbit coupling, by independent particles, with the shift that would give HSE06's gap without the coupling, and without excitons, local fields or phonons", "program": "dft"}, "notes": ["Optical spectrum by independent particles, in the DFT code with r²SCAN and spin–orbit coupling, on the structure that r²SCAN+rVV10 relaxed, without excitons, local fields or phonons. Each transition is smeared by 0.1 eV, which limits how well an onset is placed.", "The remaining notes are on the crystal's structure and ground state.", "The ground state's two gaps alone don't show whether spin–orbit coupling has inverted the bands.", "Without spin–orbit coupling, the gap in r²SCAN+rVV10 of a compound of Pb, Bi or Po can be far wider than the real one, as it is in PbTe and Bi₂Te₃.", "With spin–orbit coupling a gap in r²SCAN+rVV10 is usually too narrow, unless the bands are inverted, so it needn't be nearer the real one than the gap without."], "caution": "Some of these results are doubtful; see the notes after them.", "structure": {"cell": {"a": 5.941}, "sites": [["Pb", "4a", 0, 0, 0], ["S", "4b", 0.5, 0.5, 0.5]], "relaxed_in": "r²SCAN+rVV10", "starting_structure": "a calculated one from the Materials Project"}, "values": {"refractive_index_at_589_nm": null, "onset_of_direct_absorption_at_1_per_μm_eV": null}, "measured": ["The measured band gap is 0.289 eV, at 4.2 K, by infrared absorption spectroscopy, on a natural sample, taken here to be of the form with space group Fm-3m (Lian, thesis, 2005).", "The measured electronic permittivity is 17.2 (quoted by Zhang et al., Physical Review B, 2009).", "A measured gap includes the effects of vibrations and of spin–orbit coupling, which usually narrow it, and an optical one is lower again by the exciton's binding. Where the gap is indirect, a value that isn't said to be direct or indirect may be the lowest direct gap."], "ground_state": {"method": "r²SCAN+rVV10", "program": "dft", "energy_above_hull_meV_per_atom": 0, "magnetic_order": "none"}, "notes_on_the_results": {"notes": ["Since the unshifted direct gap with the coupling is so narrow, none of the figures in these notes is given as a value.", "Every transition is moved up by 0.17 eV, which without the coupling would make the least direct gap 0.80 eV, as in HSE06. The coupling narrows r²SCAN's least direct gap by 0.50 eV, to 0.13 eV, which the shift makes 0.31 eV. It narrows r²SCAN's band gap by 0.50 eV, and the same change turns the 0.80 eV in HSE06 into 0.31 eV.", "Averaged over polarisations, absorption reaches 1 per μm (10⁴ cm⁻¹) at 0.31 eV, which is at the band gap of 0.31 eV, and 10 per μm at 1.33 eV. At 589 nm (2.10 eV) it is 30 per μm.", "Up to 7 eV, the mean ε₂ has a peak of 29 at 3.3 eV.", "With the ions held, the mean permittivity is 20.32 in the static limit, for a long-wave index of 4.51. At 589 nm the refractive index is 4.33. That photon's energy lies above the direct gap, so the index there is the real part of a complex one, and can change fast with the wavelength. The index rises by 0.1042 from 656 to 486 nm, for an Abbe number of 32.0, which doesn't count, since the crystal absorbs at or near those wavelengths.", "Sunlight (AM1.5G) offers 68.9 mA/cm² above the band gap of 0.31 eV, of which a film 500 nm thick on a mirror, with no reflection at its front, absorbs 67.7. With only the radiative loss of a perfect absorber with that gap, the film's efficiency would be 5.3%.", "Without the coupling, by the same functional and shift, absorption would reach 1 per μm at 1.00 eV, which is 0.20 eV above its band gap of 0.80 eV; at 589 nm the absorption would be 12 per μm and the index 4.48; the film's efficiency would be 23.0%.", "The shift exceeds the unshifted direct gap with the coupling, so the strength of the absorption near the edge is uncertain. With the coupling the unshifted direct gap is under 0.15 eV. In this sum one k-point at so narrow a gap stands for its whole cell of the mesh, or is missed, so the absorption near the edge and the permittivity can be out several times over.", "The remaining notes are on the crystal's structure and ground state.", "The crystal's relaxation began in space group R3m with 2 atoms in the primitive cell, and ended within 0.03 Å of the higher symmetry of space group Fm-3m."], "on_the_method": {"known_error": "Our tests don't cover a spectrum that fails its checks."}}, "run_times": {"this_property": ["r²SCAN single point, 2 runs (2 atoms): 5 s (6×6×6 k-mesh) and 6 s (9×9×9 k-mesh) on 4 vCPUs (AMD EPYC).", "r²SCAN single point with band energies, 2 runs (2 atoms, 432 k-points): 6 s (bands at 30 k-points) and 9 s (bands at 249 k-points) on 4 vCPUs (AMD EPYC).", "HSE06 single point with band energies (2 atoms, 7×7×7 k-mesh, bands at 3 k-points): 10 s on 16 vCPUs (AMD EPYC).", "r²SCAN+SOC single point with band energies (2 atoms, 7×7×7 k-mesh, with a search for the band edges over many further k-points): 8 s on 4 vCPUs (AMD EPYC).", "r²SCAN+SOC ground state and band symmetries (2 atoms, 6×6×6 k-mesh): 4 s on 16 vCPUs (AMD EPYC).", "r²SCAN+SOC single point with independent-particle optics (2 atoms, 8×8×8 k-mesh, 40×40×40 k-mesh for the optics, 22 empty bands): 7.4 min on 16 vCPUs (AMD EPYC).", "r²SCAN single point with independent-particle optics (2 atoms, 8×8×8 k-mesh, 40×40×40 k-mesh for the optics, 11 empty bands): 67 s on 16 vCPUs (AMD EPYC).", "r²SCAN single point with independent-particle optics (2 atoms, 9×9×9 k-mesh, 11 empty bands): 42 s on 4 vCPUs (AMD EPYC).", "Together these used 2.4 vCPU-hours."]}}